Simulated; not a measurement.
{"formula": "CuMn2Br6", "space_group": "Ibam", "property": "Bader charges", "method": {"name": "r²SCAN+U+rVV10 (U = 1.7 eV on Mn), with Bader's analysis of the density", "program": "our DFT code", "known_error": "In our tests on over 100 crystals, our DFT code's and VASP's mean charges of an element differed by 0.01 e in the median, and by about 0.3 e at most, in perchlorates, where our DFT code's match a calculation with all the electrons."}, "notes": ["Sites are numbered by element in the order of the structure's list, and are given only where an element's atoms differ by 0.05 e or more.", "A Bader charge is not an oxidation state: in a salt it's usually smaller, and in an alloy it also counts how the atoms share the space.", "Our own script averages the atoms' charges, and gives any maximum of the density on a bond between two like atoms of a non-metal or metalloid to those atoms.", "The remaining notes are on the crystal's structure and ground state.", "r²SCAN binds monovalent Cu in halides too weakly against divalent Cu and the metal, by 0.3 to 0.5 eV for each Cu atom in our tests against measurement. So it makes the real CuCl, CuBr and CuI unstable, and halides with less Cu too stable.", "r²SCAN+U+rVV10 can choose the wrong magnetic order, or give one to a crystal that really has none."], "caution": "The crystal's structure or ground state is in some doubt; see the notes after the results.", "structure": {"cell": {"a": 6.631, "b": 13.614, "c": 11.873}, "sites": [["Cu", "4a", 0, 0, 0.25], ["Mn", "8j", 0.0857, 0.1796, 0], ["Br", "8j", 0.2138, 0.355, 0], ["Br", "16k", 0.2434, 0.1117, 0.1753]], "relaxed_in": "r²SCAN+U+rVV10 (U = 1.7 eV on Mn)", "starting_structure": "a calculated one from the Alexandria database"}, "values": {"mean_charges_e": {"Cu": 0.79, "Mn": 1.31, "Br": -0.57}, "charges_of_unlike_sites_e": {"Br1": -0.64, "Br2": -0.53}, "mean_basin_volumes_Å3": {"Cu": 13.9, "Mn": 14.8, "Br": 37.4}}, "ground_state": {"method": "r²SCAN+U+rVV10", "program": "our DFT code", "energy_above_hull_meV_per_atom": 106, "magnetic_order": "antiferromagnetic"}, "notes_on_the_results": {"notes": ["The remaining notes are on the crystal's structure and ground state.", "The crystal's relaxation moved far from the starting structure.", "The crystal's relaxation began in space group C2/c with 18 atoms in the primitive cell, and ended within 0.03 Å of the higher symmetry of space group Ibam.", "The crystal has moments on Cu, which has no U, and in our tests on such compounds the gap in r²SCAN+U+rVV10 was typically a third of HSE06's."]}, "run_times": {"this_property": ["Our DFT code, r²SCAN+U+rVV10 single point with Bader charges (36 atoms, 40 k-points, spin-polarised): 1.8 min on 16 vCPUs (Intel Xeon)."]}}